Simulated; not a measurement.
{"property": "XPS core-level shifts at a defect", "host": "wurtzite GaN", "formula": "GaN", "space_group": "P6_3mc", "defect": "O on a site of N next to a vacancy of N", "symbol": "O_N–v_N(0)", "charge": 0, "series": ["Core-level shifts of O in wurtzite GaN", "Core-level shifts of the host's atoms around a guest on a site of N next to a vacancy of N in wurtzite GaN"], "method": "Every value is calculated by DFT, and not measured, in the plane-wave PAW program VASP 6.6.1. The cell has 156 sites, on a lattice from r²SCAN in our DFT code, with one mean-value k-point, a cutoff of 410 eV, a finer grid for the density than usual and the PAW files Ga_d_GW, N and O. The start is the lowest state of this charge in an earlier search of many sites, shapes and spins, in r²SCAN and HSE06. Its relaxation is in the meta-GGA r²SCAN, as a closed shell. That state's bonds, charges and core levels are used to choose at most three atoms, within 5.5 Å of the defect. On that structure, r²SCAN, the screened hybrid HSE06 and the GGA PBEsol give each one's binding energy as the difference of two total energies (ΔSCF), without and with a whole core hole. Its electron leaves the cell, the valence electrons relax, and the atoms and the other core electrons are held. The hole has no spin, and there is no spin–orbit coupling. Such an energy holds a constant of the PAW file, so only its shift is given, from a reference in the same supercell. Our own code aligns each cell with the perfect one by its far atoms' core levels, and takes out the potential of a charged defect's images, as Kumagai and Oba's point charges (Phys. Rev. B 89, 195205) in the crystal's calculated static permittivity. Bader charges are from critic2, with the smooth valence density summed in the whole density's basins, so they can differ from all-electron ones. The warm-ups start from neutral atoms' density, which in a charged cell draws a harmless warning from VASP's mixer (BRMIX).", "definitions": "A positive shift is to a higher binding energy. It's that between two peaks of one sample, with one Fermi level, in the limit of few defects. A defect that moves the Fermi level also moves all the peaks together, which isn't counted. A charged defect's own potential is counted, with no screening by free carriers or by a nearby defect of the other sign. The initial-state part is from the Kohn–Sham core level in the ground state, and the screening part is the rest, which is negative where the electrons screen the hole better than at the reference. The final state is the one that an SCF with a closed shell reached, and there are no satellites, widths or intensities. Few atoms lie beside a dilute defect, so a shift doesn't show that its peak could be seen. A small v is a vacancy.", "lab_check": "This method missed its lab check, whose mark was a mean miss of 25%. On 36 shifts of a host's atom with one or two known bonds changed, r²SCAN's mean miss was 0.63 eV, or 56% of the measured shifts' mean size (59% in HSE06 and 52% in PBEsol). Of the 34 that were measured at 0.3 eV or more, it gave 33 the right sign and 1 almost no shift, but it gave the smaller shift of Si–H in silicon the wrong sign. All are lines of O, C, Si, Ge or As, so no metal's line was checked, and none was measured at a lone defect in a bulk crystal. They are of the same bond at a surface, at an interface or in a film, where its strain, screening and charge differ. Our shift was too large in 13 of the 14 where our defect was charged (mostly O–H), and too small in 15 of the 22 where it was neutral. On 6 shifts between two forms of a guest, mostly in heavily doped or implanted samples, r²SCAN's mean miss was 2.55 eV (89%), with every sign right. Most of that miss is from two shifts in SiO₂ between forms of opposite charge, which it made about 2.5 times too large.", "known_error": "In our tests in r²SCAN, a cell about twice as large moved 35 shifts at 16 charged defects by a mean 0.02 eV (1.5% of their mean size) and at most 0.08, and 12 shifts at 6 neutral ones by a mean 0.04 eV (6%) and at most 0.15, at a deep defect in silicon. A cutoff of 600 eV with harder PAW files for the light elements moved 20 shifts by a mean 0.01 eV (0.7%). Like atoms' core levels in the perfect cells differ by up to 0.04 eV, and mostly by under 0.01, so a shift of under 0.1 eV means little. Searching 61 defects again, with three times the random moves, found a lower state at 7 of their 183 stable charges (4%).", "lines": [{"line": "O 1s", "atom": "O1", "which": "the defect's own O", "neighbours_in_r²SCAN": "4 Ga at 1.93 to 2.20 Å", "Bader_charge_in_r²SCAN_e": -1.33, "against": "the line of O_N(+1) in the same crystal", "shift_eV": {"r²SCAN": -1.08, "HSE06": -1.11, "PBEsol": -1.03}, "agreement_between_methods": "The three methods agree on the sign. They span 0.08 eV, or 7% of their mean size.", "parts_in_r²SCAN_eV": {"initial_state": -0.99, "screening": -0.09}, "alignment_and_images_included_in_r²SCAN_eV": -0.37, "reference_sites_in_r²SCAN": [{"neighbours": "4 Ga at 2.03 to 2.04 Å", "Bader_charge_e": -1.32}]}, {"line": "Ga 2p", "atom": "Ga2", "which": "the Ga whose bonds the defect changes most, or one of several such, which is on or near a site of its own, 1.7 Å from the nearest part of the defect", "neighbours_in_r²SCAN": "2 N at 2.00 Å, 1 O at 2.20 Å and 1 Ga at 2.65 Å", "Bader_charge_in_r²SCAN_e": 0.92, "against": "the line of Ga in the perfect crystal", "shift_eV": {"r²SCAN": -0.12, "HSE06": -0.11, "PBEsol": -0.14}, "agreement_between_methods": "The three methods agree on the sign. They span 0.03 eV, or 24% of their mean size.", "parts_in_r²SCAN_eV": {"initial_state": 0.32, "screening": -0.44}, "alignment_and_images_included_in_r²SCAN_eV": -0.03, "reference_sites_in_r²SCAN": [{"neighbours": "4 N at 1.95 Å", "Bader_charge_e": 1.61}]}, {"line": "N 1s", "atom": "N18", "which": "of the N at and around the defect, the one with the largest initial-state shift, which is on or near a site of its own, 3.2 Å from the nearest part of the defect", "neighbours_in_r²SCAN": "4 Ga at 1.93 to 1.97 Å", "Bader_charge_in_r²SCAN_e": -1.61, "against": "the line of N in the perfect crystal", "shift_eV": {"r²SCAN": -0.3, "HSE06": -0.31, "PBEsol": -0.27}, "agreement_between_methods": "The three methods agree on the sign. They span 0.04 eV, or 14% of their mean size.", "parts_in_r²SCAN_eV": {"initial_state": -0.19, "screening": -0.11}, "alignment_and_images_included_in_r²SCAN_eV": -0.03, "reference_sites_in_r²SCAN": [{"neighbours": "4 Ga at 1.95 Å", "Bader_charge_e": -1.61}]}], "structure_in_r²SCAN": {"shape": "One O lies 0.31 Å from a 4-fold site of N, with 4 Ga at 1.93 to 2.20 Å. A 4-fold site of N is empty, 3.47 Å from the O. Of the host's other atoms, these have drawn together: Ga–Ga from 3.18 to 2.65 Å.", "largest_force_eV_per_Å": 0.04, "triplet_above_the_closed_shell_at_this_structure_and_k_point_eV": 1.34, "nearest_and_most_shifted_atoms": {"columns": "atom, x, y and z (Å from the defect's middle), Bader charge (e), and initial-state shift (eV; Ga 2p, N 1s and O 1s) from its own site in the perfect crystal, or for one of the defect's own atoms from its reference", "rows": ["O1 -0.002 1.044 -1.386 -1.33 -0.99", "Ga2 0.002 -0.896 -0.345 +0.92 +0.32", "Ga3 0.001 0.721 1.760 +1.21 +0.25", "Ga4 -1.369 -2.047 2.089 +1.09 +0.04", "Ga5 1.377 -2.048 2.088 +1.09 +0.04", "Ga6 -0.010 0.845 -3.301 +1.66 +0.25", "Ga7 -1.652 1.782 -0.583 +1.65 +0.35", "Ga8 1.650 1.781 -0.581 +1.65 +0.35", "N9 1.612 1.730 -3.819 -1.62 +0.08", "N10 -1.598 3.591 -1.221 -1.61 +0.06", "N11 -1.631 1.733 -3.823 -1.62 +0.10", "N12 1.601 3.591 -1.215 -1.61 +0.06", "N13 0.002 0.740 3.828 -1.59 +0.15", "N14 -3.050 -1.079 1.425 -1.59 +0.09", "N15 3.056 -1.080 1.419 -1.59 +0.10", "N16 -1.524 -1.916 -1.152 -1.59 +0.10", "N17 -1.599 -1.985 4.041 -1.61 -0.19", "N18 1.611 -1.987 4.039 -1.61 -0.19", "N19 -1.596 -3.870 1.389 -1.61 -0.18"]}, "references": {"O_N(+1)": "One O lies on a 4-fold site of N, with 4 Ga at 2.03 to 2.04 Å."}, "primitive_cell_Å": ["3.1839 0.0000 0.0000", "-1.5920 2.7574 0.0000", "0.0000 0.0000 5.1846"], "supercell_matrix": [[3, -1, 1], [-2, -3, 2], [1, -2, -2]], "nearest_image_Å": 12.6}, "run_times": ["r²SCAN relaxation in VASP, with core levels and a triplet's single point, 2 runs (155 to 156 atoms): 965 to 1,274 s each on 16 vCPUs (AMD EPYC, Intel Xeon).", "r²SCAN relaxation of the perfect cell in VASP, with core levels (156 atoms): 701 s on 16 vCPUs (AMD EPYC).", "r²SCAN single point in VASP, and its Bader charges in critic2, 3 runs (155 to 156 atoms): 605 to 937 s each on 16 vCPUs (AMD EPYC).", "r²SCAN single points without a core hole and with each, in VASP, from a semilocal warm-up, 4 runs (155 to 156 atoms): 970 to 1,936 s each on 16 vCPUs (AMD EPYC).", "HSE06 single point without a core hole, in VASP, from a semilocal warm-up, 3 runs (155 to 156 atoms): 2,531 to 3,015 s each on 16 vCPUs (AMD EPYC).", "HSE06 single point with a core hole, in VASP, from a semilocal warm-up, 6 runs (155 to 156 atoms): 1,786 to 3,737 s each on 16 vCPUs (AMD EPYC, Intel Xeon).", "PBEsol single points without a core hole and with each, in VASP, from a semilocal warm-up, 4 runs (155 to 156 atoms): 486 to 1,345 s each on 16 vCPUs (AMD EPYC).", "PBEsol single point without a core hole, in VASP, from a semilocal warm-up (156 atoms): 181 s on 16 vCPUs (Intel Xeon)."]}